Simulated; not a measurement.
{"formula": "AgAsSe2", "space_group": "R-3m", "property": "the gap and the moments in a hybrid functional", "method": {"name": "a hybrid functional, starting from the crystal as relaxed in r²SCAN", "program": "dft", "settings": {"hybrid": "PBE0"}, "run_in": "PBE0", "as_run": ["The DFT code calculated the crystal as relaxed in r²SCAN, with no atom moved, in PBE0, which has 25% exact exchange at every range, with the rest of exchange and correlation from PBE."], "in_general": "Bands and any moments are made self-consistent in the hybrid from the ground state's magnetic order, with atoms held and without spin–orbit coupling. The less a crystal screens, the more exact exchange it needs. In our tests against 125 nonmagnetic solids' measured gaps, HSE06 was mostly nearer where PBE0 gave under 5 eV, which averaged 0.5 too wide. PBE0 was nearer above. Beyond 6.5 eV both fell short. The DFT code gives the levels and the moments, and our own scripts find the band edges among them."}, "notes": ["The DFT code calculated the crystal as relaxed in r²SCAN, with no atom moved, in PBE0, which has 25% exact exchange at every range, with the rest of exchange and correlation from PBE."], "structure": {"cell": {"a": 3.892, "c": 19.619}, "sites": [["Ag", "3a", 0, 0, 0], ["As", "3b", 0, 0, 0.5], ["Se", "6c", 0, 0, 0.2454]], "relaxed_in": "r²SCAN", "starting_structure": "a measured one from the Crystallography Open Database"}, "values": {"band_gap_by_PBE0_in_eV": 0.88}, "notes_on_the_results": {"notes": ["Band gap (PBE0): 0.88 eV, indirect, from a point near k = (0.21, 0.21, 0) to a point near k = (0, 0.18, 0.35). The least direct gap is 1.74 eV, at a point near k = (0, 0.19, 0.19). r²SCAN's own gap is 0.11 eV, and its least direct gap is 0.94 eV. Here k is in the reciprocal axes of the conventional cell."]}, "run_times": {"this_calculation": ["PBE0 single point, 2 runs (4 atoms, 196 k-points): 18 to 23 s each on 16 vCPUs (AMD EPYC).", "PBE0 single point with band energies, 3 runs (4 atoms, 196 k-points): from 59 s (bands at 10 k-points) to 75 s (bands at 8 k-points) on 16 vCPUs (AMD EPYC), summing to 3.3 min.", "Together these used 64 vCPU-minutes."]}}